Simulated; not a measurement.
{"formula": "ZnTiO3", "space_group": "Cmc2_1", "property": "second-order optical susceptibility", "method": {"name": "r²SCAN perturbation theory to third order, for the electrons at low frequency with the ions held", "program": "The DFT code, with our own scripts for the figures over directions", "known_error": "In our tests on 17 crystals with gaps over 1.5 eV in r²SCAN, a main entry was typically 15% from the one measured with infrared light and at worst 3 times it, in NaNO₂, and small entries were far rougher."}, "notes": ["The response has local fields but no excitons, and keeps r²SCAN's own gap, which is about 2.8 eV on its k-mesh, though a mesh can miss the band edges.", "d is half of χ⁽²⁾, in Voigt's notation with x, y and z along a, b and c. Symmetry, and Kleinman's at low frequency, gives the entries that aren't listed, and all change sign in the inverted crystal.", "A powder's d is Kurtz and Perry's root mean square over orientations, which ignores phase matching. The largest d is a size, without its sign.", "r²SCAN can make the gap of an oxide of Zn far too narrow and the electrons' response too large, as in our tests it made ZnO's d₃₃ three times what Zu et al. (arXiv:2304.14532) measured.", "The remaining notes are on the crystal's structure and ground state.", "The gap in r²SCAN is typically 20 to 30% too narrow, by our tests."], "structure": {"cell": {"a": 3.02, "b": 13.706, "c": 5.093}, "sites": [["Zn", "4a", 0, 0.0455, 0], ["Ti", "4a", 0, 0.3268, 0.0194], ["O", "4a", 0, 0.0964, 0.3496], ["O", "4a", 0, 0.2448, 0.6625], ["O", "4a", 0, 0.4193, 0.2816]], "relaxed_in": "r²SCAN", "starting_structure": "a calculated one from the Alexandria database"}, "values": {"powder_d_pm_per_V": 6.61, "largest_d_with_pump_and_harmonic_polarised_alike_pm_per_V": 13.6, "light_polarised_for_that_d": "along c", "d_pm_per_V": {"d33": -13.6, "d32": -2.49, "d31": -1.28}, "refractive_indices_for_light_polarised": {"along a": 2.441, "along b": 2.284, "along c": 2.3}, "miller_ratio_pm_per_V": 0.073}, "ground_state": {"method": "r²SCAN", "program": "dft", "energy_above_hull_meV_per_atom": 69, "magnetic_order": "none"}, "notes_on_the_results": {"notes": ["Miller's ratio is the powder's d over the cube of the mean linear susceptibility. The run bounds its own numerical error at 0.01 pm/V in an entry of d.", "The remaining notes are on the crystal's structure and ground state.", "Another structure of this formula, one from the Materials Project in space group R-3, lies 61 meV per atom below the crystal."]}, "run_times": {"this_property": ["r²SCAN DFPT Raman tensors and χ⁽²⁾ with their ground state (10 atoms, 320 k-points, further k-points of its own for the field's response): 50 s on 16 vCPUs (Intel Xeon)."]}}